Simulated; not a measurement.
{"material": "amorphous SiO₂/largely crystalline HfO₂ with an oxide layer of 50% Dy and 50% Nd", "family": "dipole layers between amorphous silica and largely crystalline hafnia", "design": {"dopant": "Dy", "codopant": "Nd", "share": 50}, "added_cations_1e14_per_cm2": {"Dy": 3.63, "Nd": 3.63}, "method": "Learned potentials made this structure. NEP89 quenched the two films, and PET-MAD relaxed them, and then, with every mass set to 25 u, melted the middle of the stack at 5000 K, held it at 3200 K for 4.5 ps, cooled it to 1400 K in 9 ps and then to 100 K, and relaxed it. r²SCAN in our DFT code at 500 eV (PAW, Γ point, dipole correction) then relaxed it for up to 12 steps, towards 0.12 eV/Å. Atoms tagged 0 stayed where the potentials put them, and those tagged 2 moved as one body. The undoped stacks' and crystalline oxides' values were calculated beforehand in our DFT code, with the same PAW files. A threshold shift is the vacuum step of a blank, which is the same stack with a layer of HfO₂, less this stack's. The learned potential is poor for open 4f shells, so it melted Y in place of Dy, and only the DFT relaxation tells the two apart. There Dy is trivalent, with its 4f electrons held in the core, so their levels are left out of the gap. The learned potential is poor for open 4f shells, so it melted La in place of Nd, and only the DFT relaxation tells the two apart. There Nd is trivalent, with its 4f electrons held in the core, so their levels are left out of the gap.", "check_against_measurements": "This method missed its check: for six elements, differences between mean shifts were 0.32 V off, where 0.25 was allowed and predicting no change gives 0.44. That supports a large change's direction, and not its size. The other quantities are unchecked. Measured with Dy alone, in other stacks: about −0.25 V from a 1 nm cap, of which an unknown share reached the interface (Van Elshocht et al., Journal of Vacuum Science and Technology B 27, 209, 2009). No measured shift was compared for Nd.", "limits": "There is no silicon channel, gate metal or fixed charge, and the layer was put at the interface by hand. The potentials have no explicit long-range electrostatics. PET-MAD's energies favour large dipoles more than r²SCAN's do, so it probably exaggerates differences between layers. The slab's free faces can set its gap. The melt's height is fixed by an assumed volume for each oxide, which the added thickness mostly repeats.", "note": "This is one small glass. Its step scatters from glass to glass by 0.6 to 1.2 V, depending on the layer, so only the mean of many is a prediction. A state's shares are as our DFT code divides it among the atoms, and another division would give other shares.", "caution": "Some of these results are doubtful; see the notes after them.", "zero_of_the_shifts": "The blank only adds HfO₂ to HfO₂, which should shift nothing, yet its vacuum step lies 0.26 ± 0.05 V from that of the stack with no layer, for an unknown cause. So the zero of these shifts is unsure by about that much, and those from the blank were mostly more negative than the measured ones.", "threshold_shift_of_all_cells_V": {"mean": -0.592, "standard_error": 0.069, "cells": 128, "mean_from_the_stack_with_no_layer": -0.327}, "r2SCAN": {"vacuum_step_hafnia_less_silica_eV": -1.153, "slab_gap_eV": 4.342, "highest_filled_state_shares": {"O": 0.94, "Si": 0.03, "Hf": 0.02, "Nd": 0.01, "Dy": 0.0}, "lowest_empty_state_shares": {"O": 0.4, "Si": 0.0, "Hf": 0.59, "Nd": 0.0, "Dy": 0.0}, "threshold_shift_V": -0.507, "largest_force_left_eV_per_angstrom": 0.085, "dopants": {"Dy": {"effective_coordination_number": 5.59, "oxygen_bond_angstrom": 2.27, "share_of_its_oxygens_on_Si": 0.45, "share_of_its_oxygens_on_Hf": 0.55}, "Nd": {"effective_coordination_number": 5.23, "oxygen_bond_angstrom": 2.409, "share_of_its_oxygens_on_Si": 0.5, "share_of_its_oxygens_on_Hf": 0.44}}, "Si_O_Si_bridges": 42, "oxygens_on_one_Si": 12, "O_O_bonds": 0}, "structure_from_the_learned_potentials": {"cell_angstrom": [10.5, 10.5, 29.0], "elements": "O O O O O O Si O O O O Si O Si O O O O O O Si Si O O O Si O O Si Si O O Si O O O Si Si O O O Si O Si O Si O O O O O Si Si Si O O Si Si O Si O Si O Si O O O Si O O O Si O Hf Hf O O Hf O Hf Hf O O Hf O O Hf O O O O O Hf Hf Hf O O O O O O Hf O Hf O O O Hf O Hf O Hf Hf Hf O O Hf O O O O O O Hf O O O O O O O O Hf O O O Hf Hf O O Hf Hf O O O O Nd Nd Dy O O Dy Dy Dy O O O O Nd O O O O Nd", "tags": "01110010100100101010101110010100001011001011010001100111001001001101110112221122112222222111111122212222122211122111112121111222112112212122211111111111111111111111", "positions_angstrom": [[5.513, 0.102, 5.387], [9.54, 0.838, 9.724], [0.247, 5.249, 13.497], [6.203, 7.022, 10.245], [1.048, 9.253, 6.15], [4.401, 6.578, 8.275], [4.316, 3.324, 9.514], [0.268, 1.223, 5.346], [8.515, 0.12, 12.0], [9.171, 1.807, 7.332], [7.974, 6.078, 5.218], [5.265, 1.821, 11.85], [6.774, 4.021, 6.196], [9.333, 6.546, 7.959], [8.991, 8.851, 10.171], [2.059, 8.61, 8.464], [2.04, 7.343, 15.128], [5.366, 3.629, 8.278], [9.399, 6.403, 9.568], [2.837, 3.448, 8.837], [5.08, 7.625, 9.301], [8.251, 4.642, 5.996], [4.39, 4.41, 10.813], [9.198, 6.952, 12.073], [4.122, 2.616, 12.755], [6.03, 10.327, 8.401], [4.247, 4.987, 6.233], [6.865, 0.06, 9.819], [10.263, 1.562, 8.484], [2.164, 7.431, 9.668], [8.074, 7.434, 7.405], [4.642, 2.486, 5.978], [9.298, 1.867, 5.712], [9.106, 3.44, 5.274], [2.185, 9.538, 16.507], [2.879, 0.58, 5.886], [5.078, 9.882, 13.71], [1.148, 4.139, 12.649], [4.71, 0.629, 7.86], [7.489, 8.835, 5.291], [2.633, 4.689, 13.027], [4.408, 0.924, 6.27], [1.84, 5.833, 9.2], [2.1, 8.942, 14.953], [7.22, 0.104, 7.347], [4.076, 4.217, 12.505], [5.75, 8.758, 8.164], [9.016, 5.047, 7.385], [2.831, 7.26, 6.33], [1.112, 4.277, 11.032], [0.912, 7.756, 10.71], [1.318, 0.357, 6.266], [1.547, 7.996, 7.057], [1.479, 4.185, 9.454], [5.207, 5.109, 13.198], [2.163, 1.85, 16.224], [7.268, 7.373, 5.971], [4.265, 6.544, 6.653], [3.516, 9.585, 14.304], [5.257, 3.793, 6.665], [1.049, 0.831, 7.803], [9.309, 6.04, 13.45], [5.643, 7.14, 6.011], [7.098, 10.354, 5.735], [5.097, 0.277, 12.346], [3.66, 7.809, 10.235], [0.276, 7.023, 7.339], [8.392, 10.36, 10.433], [8.141, 4.932, 13.364], [0.331, 3.114, 8.914], [8.124, 0.929, 5.074], [9.789, 7.548, 10.67], [0.551, 10.154, 18.423], [0.458, 1.936, 23.496], [0.458, 7.191, 23.494], [5.711, 3.089, 23.917], [3.963, 4.673, 18.195], [5.742, 3.484, 18.276], [9.212, 8.341, 23.918], [9.209, 9.776, 22.39], [0.456, 1.112, 19.81], [9.187, 10.059, 20.22], [2.203, 8.339, 23.92], [7.458, 7.192, 23.499], [7.458, 0.687, 21.909], [3.957, 0.687, 21.907], [2.208, 4.525, 22.397], [5.708, 8.34, 23.926], [9.208, 5.898, 23.867], [5.633, 4.721, 20.216], [0.328, 7.504, 18.366], [2.22, 4.786, 20.286], [5.805, 8.662, 18.503], [2.223, 8.745, 18.604], [7.449, 0.958, 19.719], [7.356, 10.029, 18.25], [7.462, 3.413, 22.102], [3.958, 5.938, 21.912], [0.461, 5.93, 21.914], [9.175, 1.298, 14.892], [0.46, 3.404, 22.105], [3.958, 7.189, 23.498], [5.705, 0.649, 23.864], [2.207, 9.774, 22.389], [7.527, 2.282, 17.973], [0.458, 8.654, 22.096], [2.211, 5.896, 23.868], [5.71, 4.529, 22.393], [3.683, 7.342, 18.038], [4.022, 0.916, 19.767], [9.371, 9.345, 16.555], [5.708, 9.777, 22.395], [9.212, 4.527, 22.396], [7.285, 5.989, 19.857], [5.584, 7.219, 19.881], [0.556, 4.758, 18.192], [2.22, 3.22, 17.68], [5.72, 10.037, 20.266], [2.206, 3.086, 23.925], [5.737, 2.065, 19.883], [3.958, 3.412, 22.108], [0.24, 2.23, 17.947], [9.255, 4.148, 16.318], [3.871, 6.032, 19.736], [4.156, 2.088, 17.904], [9.207, 0.646, 23.862], [3.959, 8.66, 22.109], [0.458, 0.68, 21.91], [5.692, 0.29, 14.962], [2.245, 2.056, 19.607], [7.457, 5.939, 21.914], [0.71, 2.671, 13.035], [9.266, 8.951, 18.454], [9.208, 3.088, 23.922], [5.706, 5.898, 23.867], [2.333, 10.018, 20.234], [7.458, 1.943, 23.492], [0.655, 5.971, 19.805], [7.457, 8.661, 22.108], [2.207, 0.644, 23.861], [3.957, 1.939, 23.493], [9.156, 3.611, 18.302], [2.217, 7.311, 20.068], [9.236, 5.054, 20.14], [4.101, 9.953, 18.263], [6.609, 2.69, 12.032], [7.543, 8.798, 15.215], [7.576, 3.15, 15.014], [0.274, 0.597, 16.322], [5.922, 8.538, 13.6], [9.187, 2.164, 19.956], [10.198, 0.817, 13.111], [3.914, 0.591, 16.29], [0.4, 5.788, 16.079], [2.251, 4.666, 16.194], [0.894, 9.839, 14.304], [5.979, 7.959, 16.644], [9.244, 6.92, 14.787], [6.782, 5.2, 11.469], [5.738, 3.891, 16.252], [7.89, 7.561, 18.825], [7.387, 4.791, 18.306], [4.701, 1.942, 10.28], [4.185, 5.927, 16.001]]}, "structure_after_r2SCAN": {"cell_angstrom": [10.5, 10.5, 29.0], "elements": "O O O O O O Si O O O O Si O Si O O O O O O Si Si O O O Si O O Si Si O O Si O O O Si Si O O O Si O Si O Si O O O O O Si Si Si O O Si Si O Si O Si O Si O O O Si O O O Si O Hf Hf O O Hf O Hf Hf O O Hf O O Hf O O O O O Hf Hf Hf O O O O O O Hf O Hf O O O Hf O Hf O Hf Hf Hf O O Hf O O O O O O Hf O O O O O O O O Hf O O O Hf Hf O O Hf Hf O O O O Nd Nd Dy O O Dy Dy Dy O O O O Nd O O O O Nd", "tags": "01110010100100101010101110010100001011001011010001100111001001001101110112221122112222222111111122212222122211122111112121111222112112212122211111111111111111111111", "positions_angstrom": [[5.513, 0.102, 5.387], [9.589, 0.924, 9.814], [0.448, 5.615, 13.248], [6.27, 7.057, 10.174], [1.048, 9.253, 6.15], [4.401, 6.578, 8.275], [4.324, 3.41, 9.498], [0.268, 1.223, 5.346], [8.6, -0.042, 11.977], [9.171, 1.807, 7.332], [7.974, 6.078, 5.218], [5.535, 2.022, 11.665], [6.774, 4.021, 6.196], [9.333, 6.546, 7.959], [9.099, 8.912, 9.938], [2.059, 8.61, 8.464], [2.426, 7.773, 14.583], [5.366, 3.629, 8.278], [9.424, 6.406, 9.559], [2.837, 3.448, 8.837], [5.099, 7.626, 9.288], [8.251, 4.642, 5.996], [4.458, 4.511, 10.754], [9.166, 7.176, 11.964], [4.503, 2.754, 12.756], [6.03, 10.327, 8.401], [4.247, 4.987, 6.233], [6.924, 0.076, 9.776], [10.263, 1.562, 8.484], [2.204, 7.431, 9.653], [8.074, 7.434, 7.405], [4.642, 2.486, 5.978], [9.298, 1.867, 5.712], [9.106, 3.44, 5.274], [2.688, 10.019, 15.928], [2.879, 0.58, 5.886], [5.591, 10.016, 13.332], [1.19, 4.315, 12.554], [4.71, 0.629, 7.86], [7.489, 8.835, 5.291], [2.725, 4.671, 12.856], [4.408, 0.924, 6.27], [1.861, 5.848, 9.157], [2.562, 9.35, 14.412], [7.22, 0.104, 7.347], [4.212, 4.328, 12.431], [5.75, 8.758, 8.164], [9.016, 5.047, 7.385], [2.831, 7.26, 6.33], [1.057, 4.284, 10.946], [0.953, 7.771, 10.683], [1.318, 0.357, 6.266], [1.547, 7.996, 7.057], [1.477, 4.206, 9.389], [5.244, 5.367, 13.084], [2.73, 2.328, 15.637], [7.268, 7.373, 5.971], [4.265, 6.544, 6.653], [4.012, 9.872, 13.813], [5.257, 3.793, 6.665], [1.049, 0.831, 7.803], [9.461, 6.32, 13.344], [5.643, 7.14, 6.011], [7.098, 10.354, 5.735], [5.575, 0.458, 12.018], [3.693, 7.822, 10.227], [0.276, 7.023, 7.339], [8.424, 10.334, 10.392], [8.336, 5.17, 13.3], [0.339, 3.123, 8.851], [8.124, 0.929, 5.074], [9.834, 7.627, 10.567], [1.177, 10.653, 17.842], [1.096, 2.498, 22.899], [1.096, 7.753, 22.897], [6.349, 3.651, 23.321], [4.601, 5.164, 17.634], [6.335, 4.0, 17.747], [9.85, 8.902, 23.322], [9.847, 10.338, 21.793], [1.097, 1.615, 19.215], [9.822, 10.591, 19.632], [2.841, 8.9, 23.323], [8.096, 7.754, 22.902], [8.096, 1.249, 21.313], [4.595, 1.248, 21.31], [2.846, 5.087, 21.8], [6.347, 8.902, 23.33], [9.847, 6.46, 23.271], [6.251, 5.247, 19.637], [0.977, 7.965, 17.771], [2.857, 5.32, 19.699], [6.479, 9.175, 17.898], [2.85, 9.232, 18.015], [8.086, 1.452, 19.113], [8.034, 10.537, 17.613], [8.1, 3.975, 21.506], [4.596, 6.5, 21.315], [1.099, 6.491, 21.318], [9.418, 1.275, 14.441], [1.098, 3.966, 21.508], [4.596, 7.751, 22.902], [6.343, 1.211, 23.267], [2.845, 10.336, 21.792], [8.159, 2.766, 17.326], [1.096, 9.215, 21.499], [2.849, 6.458, 23.272], [6.348, 5.091, 21.796], [4.238, 7.804, 17.417], [4.642, 1.421, 19.158], [10.09, 9.701, 15.993], [6.346, 10.339, 21.798], [9.85, 5.089, 21.799], [7.911, 6.498, 19.272], [6.206, 7.726, 19.25], [1.172, 5.226, 17.658], [2.828, 3.704, 17.076], [6.376, 10.571, 19.658], [2.844, 3.648, 23.328], [6.375, 2.572, 19.283], [4.597, 3.974, 21.511], [0.855, 2.697, 17.381], [9.912, 4.519, 15.808], [4.493, 6.566, 19.131], [4.766, 2.56, 17.304], [9.845, 1.208, 23.266], [4.597, 9.222, 21.513], [1.096, 1.242, 21.314], [6.241, 0.482, 14.526], [2.88, 2.58, 19.029], [8.095, 6.501, 21.318], [0.619, 2.943, 13.106], [9.928, 9.427, 17.876], [9.847, 3.65, 23.326], [6.344, 6.46, 23.27], [2.962, 10.558, 19.638], [8.097, 2.505, 22.895], [1.294, 6.487, 19.233], [8.095, 9.222, 21.511], [2.845, 1.206, 23.264], [4.595, 2.501, 22.896], [9.807, 4.118, 17.799], [2.846, 7.85, 19.51], [9.873, 5.578, 19.576], [4.707, 10.425, 17.664], [6.836, 2.971, 11.625], [8.183, 9.425, 14.684], [8.227, 3.358, 14.856], [0.846, 1.07, 15.741], [6.4, 8.662, 13.259], [9.799, 2.68, 19.378], [10.427, 0.981, 12.612], [4.441, 1.034, 15.708], [1.003, 6.33, 15.615], [2.873, 5.169, 15.671], [1.395, 10.273, 13.714], [6.674, 8.38, 16.137], [9.554, 7.31, 14.579], [6.915, 5.36, 11.471], [6.323, 4.382, 15.738], [8.553, 8.086, 18.338], [8.024, 5.263, 17.752], [4.703, 2.031, 10.237], [4.893, 6.31, 15.456]]}, "notes_on_the_results": {"known_limit": "Where our DFT code holds a lanthanide's 4f shell in the core, it uses pslibrary's PAW files with an added f projector. That projector was set by agreement with VASP, so a repeat in VASP isn't wholly independent. "}, "run_times": ["melt and quench of 2 cells with the learned potential PET-MAD, 64 runs (164 atoms): 3,372 to 6,911 s each on 4 vCPUs (AMD EPYC).", "r²SCAN relaxation in our DFT code, 128 runs (164 atoms): 130 to 1,704 s each on 16 vCPUs (AMD EPYC, Intel Xeon).", "HSE06 single point in our DFT code, 4 runs (164 atoms): 450 to 790 s each on 16 vCPUs (AMD EPYC)."]}